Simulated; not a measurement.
{"formula": "SrMgMn(PO4)2", "space_group": "P-1", "property": "Bader charges", "method": {"name": "r²SCAN+U (U = 1.7 eV on Mn), with Bader's analysis of the density", "program": "our DFT code", "known_error": "In our tests on over 100 crystals, our DFT code's and VASP's mean charges of an element differed by 0.01 e in the median, and by about 0.3 e at most, in perchlorates, where our DFT code's match a calculation with all the electrons."}, "notes": ["Sites are numbered by element in the order of the structure's list, and are given only where an element's atoms differ by 0.05 e or more.", "A Bader charge is not an oxidation state: in a salt it's usually smaller, and in an alloy it also counts how the atoms share the space.", "Our own script averages the atoms' charges, and gives any maximum of the density on a bond between two like atoms of a non-metal or metalloid to those atoms.", "The remaining notes are on the crystal's structure and ground state.", "In our tests on oxides of divalent Mn or Ni, the gap in r²SCAN with a U was mostly too narrow, by up to 1.8 eV.", "r²SCAN+U can choose the wrong magnetic order, or give one to a crystal that really has none."], "structure": {"cell": {"a": 5.548, "b": 6.716, "c": 9.415, "alpha": 110.05, "beta": 101.53, "gamma": 98.05}, "sites": [["Sr", "2i", 0.2525, 0.2989, 0.051], ["Mg", "2i", 0.002, 0.0948, 0.3505], ["Mn", "2i", 0.3657, 0.6633, 0.4426], ["P", "2i", 0.1635, 0.4764, 0.6989], ["P", "2i", 0.3855, 0.9201, 0.2285], ["O", "2i", 0.0242, 0.2358, 0.5861], ["O", "2i", 0.0351, 0.384, 0.3177], ["O", "2i", 0.1737, 0.9558, 0.1133], ["O", "2i", 0.2548, 0.5025, 0.8683], ["O", "2i", 0.3271, 0.6874, 0.2214], ["O", "2i", 0.3498, 0.0236, 0.7938], ["O", "2i", 0.3674, 0.0736, 0.3918], ["O", "2i", 0.3877, 0.5496, 0.6393]], "relaxed_in": "r²SCAN+U (U = 1.7 eV on Mn)", "starting_structure": "a calculated one from the Materials Project"}, "values": {"mean_charges_e": {"Sr": 1.71, "Mg": 1.78, "Mn": 1.57, "P": 3.87, "O": -1.6}, "charges_of_unlike_sites_e": {"O1": -1.63, "O2": -1.61, "O3": -1.6, "O4": -1.58, "O5": -1.58, "O6": -1.62, "O7": -1.6, "O8": -1.58}, "mean_basin_volumes_Å3": {"Sr": 17.2, "Mg": 5.1, "Mn": 9.9, "P": 2.8, "O": 14.9}}, "ground_state": {"method": "r²SCAN+U", "program": "our DFT code", "energy_above_hull_meV_per_atom": 15, "magnetic_order": "antiferromagnetic"}, "run_times": {"this_property": ["Our DFT code, r²SCAN+U single point with Bader charges (52 atoms, 72 k-points, spin-polarised): 2.2 min on 16 vCPUs (AMD EPYC)."]}}